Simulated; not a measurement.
{"formula": "PdTe2Se2", "space_group": "C2/m", "property": "electric field gradients and quadrupole couplings", "method": {"name": "r²SCAN+rVV10", "program": "dft", "known_error": "In our tests on 74 crystals, 83 quadrupole couplings of various elements lay typically 10% from the measured ones, and within 25% four times in five, though small ones can be far off."}, "notes": ["The gradients are for atoms at rest. Vzz is the tensor's principal value of largest size.", "Spin–orbit coupling is left out, which can move the gradients at and beside Te. In our tests it moved some heavy elements' by next to nothing, and Bi's in Bi₂Se₃ by over half."], "caution": "Some of these results are doubtful; see the notes after them.", "values": {"sites": {"Pd": {"Vzz_1e21_V_per_m2": null}, "Te": {"Vzz_1e21_V_per_m2": 40.8, "asymmetry": 0.61}, "Se": {"Vzz_1e21_V_per_m2": 33.1, "asymmetry": 0.91, "Vzz_axis": "along a (towards a neighbouring Te)"}}}, "structure": {"cell": {"a": 10.279, "b": 4.048, "c": 6.582, "beta": 96.79}, "sites": [["Pd", "2a", 0, 0, 0], ["Te", "4i", 0.3881, 0, 0.7686], ["Se", "4i", 0.145, 0, 0.7142]], "relaxed_in": "r²SCAN+rVV10", "starting_structure": "a calculated one from the Alexandria database"}, "ground_state": {"method": "r²SCAN+rVV10", "program": "dft", "energy_above_hull_meV_per_atom": 76, "magnetic_order": "none"}, "notes_on_the_results": {"notes": ["In 10²¹ V/m², Vzz comes out as +2.86 (asymmetry 0.32) at Pd. That isn't given as a value, since it's what is left of large parts that cancel, on which our codes have disagreed.", "By Löwdin's projections, Se's p orbital along the axis of Vzz holds 1.15 electrons, and the two across it 1.62 each on average. These counts move charge from anions to cations, so they compare only between sites with like neighbours, and to about 0.03 electron. In our tests such counts followed large changes of a gradient, but not always those of about 10%.", "At Te, a coarser mesh of k-points may change the gradient by up to a quarter, or by 0.04 × 10²¹ V/m² where it is small.", "Where the asymmetry is near 1, Vzz's sign and axis say little."]}, "run_times": {"this_property": ["r²SCAN+rVV10 single point with electric field gradients, 2 runs (5 atoms): 15 s (1,470 k-points) and 27 s (3,240 k-points) on 16 vCPUs (Intel Xeon).", "r²SCAN+rVV10 single point (5 atoms, 750 k-points): 18 s on 16 vCPUs (Intel Xeon).", "Together these used 16 vCPU-minutes."]}}